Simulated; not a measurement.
{"step": "NH3* → NH2* + H*", "covered_by": "CH2CHCH2*, 3 in the cell, or 2.7 a nm²", "face": "Mo(110)", "about": "Part of a network of reactions for the thermal atomic layer deposition of Mo on itself. The slab was cut from the crystal at rev-vdW-DF2's lattice (a = 3.149 Å), and is 6.7 Å thick, with its lowest 50% of atoms held. In rev-vdW-DF2's tests of this slab with Cl, CO and an adatom, a finer k-mesh than the energies' moved an energy of adsorption by up to 0.03 eV (1.5%), a wider cell (where the site was the same) by 0.02 eV (0.8%), and more held layers by 0.02 eV (0.9%), where the percentages are of those energies' mean size. ", "method": "Plane-wave PAW DFT in our DFT code. rev-vdW-DF2 made the structures and vibrations, from starts that learned potentials proposed, and r²SCAN+rVV10, optB88-vdW and RPBE are single points on those structures. optB88-vdW is close kin to rev-vdW-DF2, so their agreement shows little. RPBE has no dispersion, so it binds large fragments too weakly, to the slab and to each other. A star marks what is adsorbed. Energies are electronic, with no zero-point energy unless they say so. PET-MAD ran with D3 dispersion. The slab is Mo64, with its lowest 32 atoms held, in a cell of 1.12 nm² by 22.5 Å, with a dipole correction. Its k-mesh is 2×2 shifted for structures and 3×3 for energies, which are extrapolated from a Gaussian smearing of 0.2 eV. Each energy had a search for lower electronic states. rev-vdW-DF2's also tested for a magnet, and the other methods have spin only where it found one. In a bond or a structure the slab's atoms are marked (s) and the layer's (l), and z is from the slab's highest atom under the layer alone. Atoms count as bonded within 1.22 times the sum of their covalent radii plus 0.1 Å, and hollows of different stacking aren't told apart. Wavenumbers are with the slab held still, so by the reduced mass the stretch of a bond to one of its atoms is too low, by up to about half where that atom is much the lighter. The layer is held still too, so the stretch of a heavy atom's bond to one of its light atoms can be several times too low. The layer's copies are spectators, and whatever the equation names is added to them. Every structure has that same count, which stay whole on the slab but are arranged anew, and its energy is taken against the layer alone, as its own search arranged it, which needn't be the lowest way. What is added can squeeze the spectators into the rest of a small cell, which can cost more than on a wide face at this coverage. Only a metal atom that is added, bare or in a complex, may bond to spectators, and not if one of its ligands is their like. Any other bond to one counts as another species, and so as another step. Whether such a layer would form, or last at a process's temperature, isn't tested here. Each reactant and product is at its lowest found, in a cell of its own with the whole layer.", "the_layer_alone_in_rev-vdW-DF2": {"copies_by_their_bonds": {"C to 1 Mo; C to 2 Mo; C to 3 Mo; H to 1 Mo (×2)": 2, "C to 1 Mo; C to 3 Mo (×2); H to 1 Mo (×2)": 1}}, "search": "The learned potential PET-MAD began 18 scans and 40 guesses with the bonds half made, tried tops in 112 further arrangements of the spectators, and refined the lowest. DFT tried 3 of its lowest paths, and a lower one may exist. Moves between sites, of the spectators too, are taken to be faster than the step.", "known_errors": ["Against 15 barriers of small molecules on Ru, Rh, Ir and NiAl, derived from measurements (three are those of functionals that match molecular beams, one of them RPBE), the mean absolute error was 0.41 eV (46% of the mean size) in rev-vdW-DF2, 0.50 (55%) in r²SCAN+rVV10, 0.35 (39%) in optB88-vdW and 0.16 (18%) in RPBE. On average rev-vdW-DF2 put the 7 from the gas 0.56 eV (77%) too low, the 5 splittings on the surface 0.29 eV (31%) too low and the 3 recombinations 0.28 eV (22%) too high. In rev-vdW-DF2, 29 differences between them of over 0.2 eV (0.87 on average) were 58% off, and 86% had the right sign. So rev-vdW-DF2 missed our pass mark (0.2 eV and 25%, with differences under 50% off and 85% right in sign). RPBE met it. Trends between faces are barely tested. No measured case had a halogen, a precursor or a large ligand, or was on Mo or a silicide.", "That check is of clean faces. Among spectators only two values were checked, water's binding among O on Ru and CO's barrier to burning among O on Rh (with 0.44 of a layer, against the measured 0.5), and the mean absolute error was 0.18 eV (20% of the mean size) in rev-vdW-DF2, 0.33 (37%) in r²SCAN+rVV10, 0.18 (21%) in optB88-vdW and 0.27 (30%) in RPBE. These are too few for a pass.", "A lower arrangement may exist. A fragment that is no step's reactant has seldom had such a start.", "Of 161 random states and tops on covered faces, a search twice as long from another seed found one lower by over 0.1 eV for 29 (18%), by 1.12 eV at most, and only a higher one for 25. It found one for 1 of the 2 that had none.", "In 14 random cases with no spin in the narrower cells, VASP's r²SCAN+rVV10 gave the saddles' heights over their two ends within 0.008 eV of this program's on average (1.0% of their mean size), and 0.04 eV at worst."], "outcome": "The top is a saddle that was converged on DFT's forces, with a negative curvature along its mode. DFT relaxations from its two sides gave the structures before and after it. Those could stop at 0.05 eV/Å, so either may be a shelf and no true minimum.", "top_above_the_reactants_eV": {"covered": {"rev-vdW-DF2": 0.82, "r²SCAN+rVV10": 0.86, "optB88-vdW": 0.87, "RPBE": 0.97, "range": "0.15 eV, 17% of their mean size (0.05 eV without RPBE)"}, "clean": {"rev-vdW-DF2": 0.76, "r²SCAN+rVV10": 0.78, "optB88-vdW": 0.82, "RPBE": 0.92}}, "top_above_the_free_molecule_eV": {"covered": {"rev-vdW-DF2": -0.03, "r²SCAN+rVV10": -0.08, "optB88-vdW": 0.0, "RPBE": 0.68, "range": "0.76 eV, 385% of their mean size (0.08 eV without RPBE)", "signs": "differ, but only by RPBE's"}, "clean": {"rev-vdW-DF2": -0.35, "r²SCAN+rVV10": -0.44, "optB88-vdW": -0.3, "RPBE": 0.26}}, "top_above_the_products_eV": {"covered": {"rev-vdW-DF2": 1.78, "r²SCAN+rVV10": 1.9, "optB88-vdW": 1.82, "RPBE": 1.79, "range": "0.12 eV, 7% of their mean size (0.12 eV without RPBE)"}, "clean": {"rev-vdW-DF2": 1.59, "r²SCAN+rVV10": 1.68, "optB88-vdW": 1.64, "RPBE": 1.57}}, "reaction_energy_eV": {"covered": {"rev-vdW-DF2": -0.96, "r²SCAN+rVV10": -1.05, "optB88-vdW": -0.96, "RPBE": -0.82, "range": "0.23 eV, 24% of their mean size (0.09 eV without RPBE)", "signs": "agree"}, "clean": {"rev-vdW-DF2": -0.83, "r²SCAN+rVV10": -0.9, "optB88-vdW": -0.82, "RPBE": -0.65}}, "rise_of_the_top_from_the_clean_face_eV": {"rev-vdW-DF2": 0.32, "r²SCAN+rVV10": 0.36, "optB88-vdW": 0.3, "RPBE": 0.42, "range": "0.12 eV, 34% of their mean size (0.06 eV without RPBE)", "signs": "agree"}, "rates": {"about": "By transition-state theory, at kT/h over the highest in free energy of the top and the two sides, with no tunnelling, diffusion or count of equivalent paths. Where two fragments meet, a constant is per site, and is to be multiplied by both coverages. The adsorbate's atoms vibrate harmonically on a rigid slab, with imaginary modes and those under 50 cm⁻¹ raised to that, which understates the entropy of what is loosely bound. They leave out the layer's own vibrations and the entropy of its arrangements.", "°C": [200, 300, 400], "forward": {"rev-vdW-DF2_zero_point_change_to_the_top_eV": -0.17, "rev-vdW-DF2_prefactor_over_the_top_at_300_°C_per_s": "2.0e+12", "log10_rate_constant_per_s": {"rev-vdW-DF2": [5.4, 6.6, 7.5], "r²SCAN+rVV10": [5.0, 6.3, 7.2], "optB88-vdW": [4.9, 6.2, 7.1], "RPBE": [3.8, 5.3, 6.3], "range": [1.6, 1.3, 1.2], "range_without_RPBE": [0.5, 0.4, 0.4]}}, "backward": {"rev-vdW-DF2_zero_point_change_to_the_top_eV": -0.03, "rev-vdW-DF2_prefactor_over_the_top_at_300_°C_per_s": "1.7e+13", "log10_rate_constant_per_s": {"rev-vdW-DF2": [-5.5, -2.2, 0.2], "r²SCAN+rVV10": [-6.8, -3.2, -0.7], "optB88-vdW": [-5.9, -2.5, -0.1], "RPBE": [-5.6, -2.2, 0.1], "range": [1.3, 1.0, 0.9], "range_without_RPBE": [1.3, 1.0, 0.9]}}, "from_the_gas": {"about": "Of an ideal gas that is trapped at every collision, and then either leaves or takes this step, on 15 sites a nm². It assumes a free way to where the path begins, which may be a ready hole in the layer, so the real chance may be orders of magnitude lower.", "collisions_per_site_and_s_at_10_Pa": [20000.0, 18000.0, 16000.0], "log10_chance_per_collision_if_the_way_in_is_free": {"rev-vdW-DF2": [-2.1, -2.2, -2.3], "r²SCAN+rVV10": [-1.6, -1.8, -1.9], "optB88-vdW": [-2.4, -2.5, -2.5], "RPBE": [-9.6, -8.4, -7.5], "range": [8.0, 6.6, 5.6], "range_without_RPBE": [0.8, 0.7, 0.6]}}}, "in_rev-vdW-DF2": {"apart": {"NH3*": "N to 1 Mo", "H*": "H to 3 Mo", "NH2*": "N to 2 Mo"}, "along_the_path": {"before": {"eV_against_the_top_on_the_structures_mesh": -0.37, "parting_N1–H3_Å": 1.04, "bonded": "N to 1 Mo"}, "top": {"eV_against_the_top_on_the_structures_mesh": 0.0, "parting_N1–H3_Å": 1.36, "bonded": "N to 2 Mo; H to 1 Mo"}, "after": {"eV_against_the_top_on_the_structures_mesh": -1.66, "parting_N1–H3_Å": 2.84, "bonded": "N to 2 Mo; H to 3 Mo"}}, "at_the_top": {"bonds_to_the_slab_Å": {"N1–Mo(s)": [2.27, 2.32], "H3–Mo(s)": [1.87]}, "own_bonds_Å": {"N1–H2": 1.03, "N1–H4": 1.03}, "bader_charge_e": -0.32, "bader_charges_e": {"N1": -1.07, "H2": 0.36, "H3": 0.04, "H4": 0.35}, "work_function_eV": {"the_layer_alone": 3.64, "with_it": 3.35}, "wavenumbers_cm-1": "1259i 159 233 332 422 575 858 1000 1465 1586 3293 3374", "to_the_nearest_spectators_Å": ["H4–H(l) 2.07", "H4–H(l) 2.18", "H2–H(l) 2.65"], "structure_Å": "N1 0.00 0.00 1.80; H2 -0.79 -0.33 2.36; H3 0.85 -1.06 1.67; H4 0.65 0.48 2.43; Mo(s) 0.38 -1.24 -0.13; Mo(s) -0.62 1.26 0.02; H(l) 2.58 1.12 2.07; H(l) -0.18 2.50 2.41; H(l) -2.68 -2.19 2.23"}}, "doubts": ["The barrier to getting through the layer from the gas has no estimate here, and may be what limits this step."], "run_times": ["a search for a fragment's layers with the learned potential PET-MAD (128 atoms): 2,305 s on 16 vCPUs (AMD EPYC).", "anneals by molecular dynamics, and relaxations with a learned potential, and not DFT (88 atoms): 115 s on one shared H100.", "relaxations with a learned potential, and not DFT (88 atoms): 1 s on one shared H100.", "rev-vdW-DF2 relaxation of a slab in our DFT code, 4 runs (88 atoms): 65 to 91 s each on 16 vCPUs (AMD EPYC).", "rev-vdW-DF2 single point on a slab in our DFT code, with a search for lower electronic states, 4 runs (88 to 92 atoms): 32 to 391 s each on 16 vCPUs (AMD EPYC, Intel Xeon).", "a search for a fragment's poses with the learned potential PET-MAD (68 atoms): 48 s on 16 vCPUs (AMD EPYC).", "a search for a step's saddles with the learned potential PET-MAD, 2 runs (68 to 92 atoms): 505 to 1,573 s each on 16 vCPUs (AMD EPYC).", "a search for a fragment's poses among spectators with the learned potential PET-MAD (92 atoms): 393 s on 16 vCPUs (Intel Xeon).", "rev-vdW-DF2 search for a saddle and its ends in our DFT code, with the learned potential PET-MAD choosing the steps (92 atoms): 635 s on 16 vCPUs (AMD EPYC).", "r²SCAN+rVV10 single point on a slab in our DFT code, with a search for lower electronic states, 2 runs (88 to 92 atoms): 117 to 188 s each on 16 vCPUs (AMD EPYC).", "optB88-vdW single point on a slab in our DFT code, with a search for lower electronic states, 2 runs (88 to 92 atoms): 44 to 74 s each on 16 vCPUs (AMD EPYC, Intel Xeon).", "RPBE single point on a slab in our DFT code, with a search for lower electronic states, 2 runs (88 to 92 atoms): 41 to 59 s each on 16 vCPUs (AMD EPYC, Intel Xeon).", "rev-vdW-DF2 force constants of an adsorbate by finite differences in our DFT code (92 atoms): 335 s on 16 vCPUs (AMD EPYC)."]}